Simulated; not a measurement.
{"formula": "Al2CS", "space_group": "I-42d", "property": "point defect", "of": {"defect": "Co on Al's site"}, "method": {"name": "HSE06 supercell at one k-point, with the atoms held where r²SCAN left them after a search in PBEsol, and corrected for its size", "program": "VASP 6.6.1, with our DFT code for the band gap and the permittivities, and pydefect 0.10.1 for the correction", "known_error": "Twelve levels of V to Ni in five semiconductors, none an oxide or halide, lay 0.2 eV too near the valence band on average and up to 0.75."}, "notes": ["Charges from +4 to −2 were calculated, in a supercell of 64 atoms whose images lie 10.0 Å apart. There, at one mean-value k-point, away from Γ, VASP relaxed 34 defect structures with PBEsol, and then, with r²SCAN, the best at each charge that the defect held. A relaxation stops, often at its first step in the second functional, once it is predicted to gain under 4 meV more in the first or 8 meV in the second, and that gain is counted. One that runs out of steps may have up to 50 meV left. The size correction (after Kumagai and Oba) uses a static permittivity of 8.9 to 10.4 by axis.", "VASP then ran HSE06 on five of the defect's structures and on the perfect cell, with the atoms held. Those are the states that were stable in r²SCAN or might become so, with any other spin that lay lowest in PBEsol but that neither of the two could hold, and the hybrid hasn't tested any other charge. The valence-band top is the perfect cell's highest level, moved by r²SCAN's step from its k-point to the true top, and the gap of 2.5 eV is HSE06's by our DFT code.", "Where Co has a partly filled d or f shell, its levels are less sure, since its structures and spins come from semilocal functionals, and a hybrid too can misplace such a shell.", "An electron that might trap itself beside it wasn't sought. Only the nearest neighbours are listed, so longer bonds may be left out.", "The remaining notes are on the crystal's structure and ground state.", "The gap in r²SCAN is typically 20 to 30% too narrow, by our tests."], "caution": "Some of these results are doubtful; see the notes after them.", "values": {"host_band_gap_eV": 2.52, "stable_charges": [1, 0, -1], "transition_levels": [{"charges": "+1/0", "above_valence_band_eV": 0.35, "below_conduction_band_eV": 2.18}, {"charges": "0/-1", "above_valence_band_eV": 1.34, "below_conduction_band_eV": 1.18}]}, "structure": {"cell": {"a": 5.015, "c": 9.68}, "sites": [["Al", "8d", 0.1762, 0.25, 0.125], ["C", "4a", 0, 0, 0], ["S", "4b", 0, 0, 0.5]], "relaxed_in": "r²SCAN", "starting_structure": "a calculated one from the Open Quantum Materials Database"}, "ground_state": {"method": "r²SCAN", "program": "our DFT code", "energy_above_hull_meV_per_atom": 0, "magnetic_order": "none"}, "notes_on_the_results": {"notes": ["As the Fermi level rises through the gap, the defect's charge goes from +1 to 0, then −1. (+1/0) lies 0.35 eV above the valence-band top and 2.18 eV below the conduction-band bottom. (0/−1) lies 1.34 eV above the valence-band top and 1.18 eV below the conduction-band bottom.", "Counting from the valence-band top, the study from r²SCAN's energies, in the same gap, has (+2/+1) at 0.23 eV; (+1/0) at 0.76 eV; (0/−1) at 1.75 eV.", "At a charge of 0, with four unpaired electrons and 82% of the atoms' spin on one Co, it has 2 C at 1.93 Å and 2 S at 2.40 Å, where Al had 2 C at 1.95 Å and 2 S at 2.38 Å. At a charge of −1, with three unpaired electrons and 93% of the atoms' spin on one Co, it has 2 C at 2.01 Å and 2 S at 2.37 Å, where Al had 2 C at 1.95 Å and 2 S at 2.38 Å. At a charge of +1, with three unpaired electrons and 88% of the atoms' spin on one Co, it has 2 C at 1.88 Å and 2 S at 2.35 Å, where Al had 2 C at 1.95 Å and 2 S at 2.38 Å.", "In r²SCAN another spin lay about as low at a charge of +2 and +1. The hybrid may not have been run with that spin, so such a charge may be more stable than it seems here.", "HSE06 often makes so wide a gap too narrow, by a few tenths of an eV or, in the widest, by over 2 eV, so levels may lie further from one edge or both than is given, and one just inside the true gap may be missed."]}, "run_times": {"this_property": ["Our DFT code, r²SCAN single point (8 atoms, 75 k-points): 3 s on 4 vCPUs (AMD EPYC 9R45).", "Our DFT code, HSE06 single point with band energies (8 atoms, 75 k-points, bands at 2 k-points): 16 s on 16 vCPUs (Intel Xeon).", "Our DFT code, r²SCAN single point with band energies (8 atoms, 147 k-points, bands at 4 k-points): 3 s on 4 vCPUs (AMD EPYC 9R45).", "Our DFT code, r²SCAN DFPT Γ-point phonons, permittivity and Born charges with their ground state (8 atoms, 128 k-points, further k-points of its own for the field's response): 12 s on 16 vCPUs (Intel Xeon).", "pydefect, finite-size charge corrections, 42 runs: 2 to 4 s each on 4 vCPUs, summing to 1.8 min.", "Its runs, timed or not, include those on the perfect crystal, and the semilocal search for the defect's structures."]}}